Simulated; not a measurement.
{"formula": "Sr4GaAl3", "space_group": "Pmm2", "property": "plasma frequency and Fermi velocity", "method": {"name": "r²SCAN", "program": "The DFT code and BoltzTraP2 26.3.1", "known_error": "In our tests on 28 metals, its plasma frequencies missed the measured ones by 13% in the median and were mostly too high, most of all in the magnets Fe and FeSn, at 1.7 and 2.6 times the measured."}, "notes": ["BoltzTraP2 interpolated the bands from 946 irreducible k-points. The sums over the Fermi surface are at 300 K, without spin–orbit coupling. The plasma frequency is Drude's, unscreened. All electrons are taken to have one mean free path λ, which isn't calculated. Correlations that make electrons heavier are left out."], "values": {"plasma_frequency_eV": 2.78, "rms_fermi_velocity_1e5_m_per_s": 3.65, "resistivity_times_mean_free_path_1e-16_ohm_m2": 25.1, "lowest_plasma_frequency_eV": 1.87, "highest_plasma_frequency_eV": 3.39, "resistivity_times_mean_free_path_along_best_axis_1e-16_ohm_m2": 16.5, "resistivity_times_mean_free_path_along_worst_axis_1e-16_ohm_m2": 54.5}, "structure": {"cell": {"a": 4.518, "b": 4.916, "c": 11.941}, "sites": [["Sr", "1a", 0, 0, 0], ["Sr", "1b", 0, 0.5, 0.4924], ["Sr", "1c", 0.5, 0, 0.7115], ["Sr", "1d", 0.5, 0.5, 0.2127], ["Ga", "1a", 0, 0, 0.2962], ["Al", "1b", 0, 0.5, 0.7973], ["Al", "1c", 0.5, 0, 0.4059], ["Al", "1d", 0.5, 0.5, 0.9129]], "relaxed_in": "r²SCAN", "starting_structure": "a calculated one from the Alexandria database"}, "ground_state": {"method": "r²SCAN", "program": "dft", "energy_above_hull_meV_per_atom": 40, "magnetic_order": "none"}, "notes_on_the_results": {"notes": ["The plasma frequency is 3.39 eV along a, 2.88 along b and 1.87 along c, with a root mean square of 2.78. On their own k-mesh, these sums have 0.74 states per eV and atom at the Fermi level.", "The resistivity times λ is 16.5 × 10⁻¹⁶ Ω m² along a, 24.5 along b and 54.5 along c, with a harmonic mean of 25.1."]}, "run_times": {"this_property": ["r²SCAN single point with band energies (8 atoms, 160 k-points, bands at 64 k-points): 21 s on 4 vCPUs (AMD EPYC).", "r²SCAN single point with band energies, 6 runs (8 atoms, 160 k-points): from 15 s (bands at 320 k-points) to 25 s (bands at 946 k-points) on 16 vCPUs, summing to 1.9 min.", "BoltzTraP2, band interpolation and Boltzmann transport, 4 runs (8 atoms): from 3 s (7 bands, 150 irreducible k-points) to 6 s (7 bands, 946 irreducible k-points) on 4 vCPUs, summing to 16 s.", "Together these used 32 vCPU-minutes."]}}